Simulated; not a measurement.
{"material": "amorphous SiO₂/largely crystalline HfO₂ with an oxide layer of 50% Ga and 50% Sn, at 3.6×10¹⁴ cations/cm²", "family": "thinner and thicker dipole layers between amorphous silica and largely crystalline hafnia", "design": {"dopant": "Sn", "codopant": "Ga", "share": 50, "cations": 4}, "added_cations_1e14_per_cm2": {"Ga": 1.81, "Sn": 1.81}, "method": "Learned potentials made this structure. NEP89 quenched the two films, and PET-MAD relaxed them, and then, with every mass set to 25 u, melted the middle of the stack at 5000 K, held it at 3200 K for 4.5 ps, cooled it to 1400 K in 9 ps and then to 100 K, and relaxed it. r²SCAN at 500 eV (PAW, Γ point, dipole correction) then relaxed it for up to 12 steps, towards 0.12 eV/Å. Atoms tagged 0 stayed where the potentials put them, and those tagged 2 moved as one body. The undoped stacks' and crystalline oxides' values were calculated beforehand in the DFT code, with the same PAW files. A threshold shift is the vacuum step of a blank, which is the same stack with a layer of HfO₂, less this stack's. The blank's layer has as many cations as this one. What HSE06 adds to the blank is taken from a blank with eight. No cell was tested for whether bonds still join the silica to the hafnia.", "check_against_measurements": "At this dose the method failed its check. With La, Al and Y, mean shifts from the blank were 0.165 V off, where predicting no shift gives 0.166, though the three came out in the measured order. From the stack with no layer, which wasn't the check's zero, they were 0.05 V off. The measured values were interpolated or scaled from other doses, and the other elements and quantities are unchecked at this one. No measured shift was compared for Ga. No measured shift was compared for Sn.", "limits": "There is no silicon channel, gate metal or fixed charge, and the layer was put at the interface by hand. The potentials have no explicit long-range electrostatics. PET-MAD's energies favour large dipoles more than r²SCAN's do, so it probably exaggerates differences between layers. The slab's free faces can set its gap. The melt's height is fixed by an assumed volume for each oxide, which the added thickness mostly repeats.", "note": "This is one small glass. Its step scatters from glass to glass by 0.6 to 1.2 V, depending on the layer, so only the mean of many is a prediction. A state's shares are as the DFT code divides it among the atoms, and another division would give other shares.", "zero_of_the_shifts": "The blank only adds HfO₂ to HfO₂, which should shift nothing, yet its vacuum step lies 0.21 ± 0.05 V from that of the stack with no layer, for an unknown cause. So the zero of these shifts is unsure by about that much, and those from the blank were mostly more negative than the measured ones.", "threshold_shift_of_all_cells_V": {"mean": 0.028, "standard_error": 0.079, "cells": 119, "mean_from_the_stack_with_no_layer": 0.277}, "r2SCAN": {"vacuum_step_hafnia_less_silica_eV": -2.407, "slab_gap_eV": 3.725, "highest_filled_state_shares": {"O": 0.96, "Si": 0.02, "Hf": 0.02, "Ga": 0.0, "Sn": 0.0}, "lowest_empty_state_shares": {"O": 0.55, "Si": 0.02, "Hf": 0.2, "Ga": 0.07, "Sn": 0.16}, "threshold_shift_V": 0.036, "largest_force_left_eV_per_angstrom": 0.093, "dopants": {"Ga": {"effective_coordination_number": 4.29, "oxygen_bond_angstrom": 1.899, "share_of_its_oxygens_on_Si": 0.11, "share_of_its_oxygens_on_Hf": 1.0}, "Sn": {"effective_coordination_number": 5.34, "oxygen_bond_angstrom": 2.041, "share_of_its_oxygens_on_Si": 0.33, "share_of_its_oxygens_on_Hf": 0.83}}, "Si_O_Si_bridges": 41, "oxygens_on_one_Si": 14, "O_O_bonds": 0}, "structure_from_the_learned_potentials": {"cell_angstrom": [10.5, 10.5, 28.0], "elements": "O O Si O Si Si Si O O O O Si O O O O O O O Si O Si O Si O Si Si O O Si O Si O O O O O Si O O Si O Si Si O O Si O O O O Si Si O O O Si O Si O O O O O O O O Si O Si Si O O O O O Hf O O Hf Hf Hf O O Hf O O O O O Hf O O Hf Hf Hf Hf O O O O O Hf O Hf O O O Hf O O O O O O O Hf Hf Hf Hf Hf O Hf Hf O O O O O O Hf O O Hf O O O Hf O O Hf O O O O Ga Sn O O Ga O O O Sn O", "tags": "10101110010010010110101010010010010000111011101000000100111001110110001011212111111121122221121212111121122121122222111111212111111121111221111111111111111", "positions_angstrom": [[2.931, 1.505, 9.96], [4.858, 1.587, 7.593], [5.071, 6.976, 9.418], [4.294, 5.002, 6.671], [0.918, 0.982, 13.422], [1.615, 2.226, 10.698], [6.705, 7.846, 13.919], [9.667, 4.363, 6.076], [8.791, 8.791, 8.219], [1.019, 1.149, 11.818], [9.619, 6.216, 7.739], [8.195, 3.984, 6.697], [4.42, 5.99, 10.531], [8.882, 0.385, 5.124], [7.023, 5.058, 6.34], [0.408, 2.695, 9.628], [2.601, 3.229, 5.86], [4.442, 2.315, 16.079], [8.56, 2.796, 10.728], [2.325, 1.642, 5.961], [3.077, 5.783, 12.721], [7.65, 1.052, 5.97], [7.704, 6.553, 13.846], [9.894, 7.629, 8.476], [3.482, 8.159, 11.598], [5.708, 5.776, 6.928], [1.197, 8.036, 6.2], [1.804, 6.318, 10.446], [0.794, 8.129, 7.797], [0.125, 5.529, 6.645], [5.609, 8.364, 10.093], [8.999, 10.402, 8.225], [2.305, 1.253, 7.564], [5.62, 4.126, 17.123], [0.942, 1.291, 5.218], [7.701, 0.554, 7.522], [5.988, 5.991, 8.516], [3.509, 1.893, 8.47], [6.042, 7.828, 12.454], [0.313, 6.379, 12.52], [3.13, 6.598, 11.309], [0.524, 9.231, 5.347], [5.027, 8.721, 11.605], [5.719, 1.16, 12.336], [2.381, 1.232, 14.105], [8.339, 3.732, 8.293], [0.209, 9.276, 15.37], [3.242, 3.494, 8.48], [4.696, 9.592, 7.036], [5.389, 7.23, 6.267], [7.774, 2.646, 5.918], [4.857, 0.524, 6.335], [4.173, 8.086, 6.944], [9.928, 4.966, 10.31], [3.883, 7.493, 8.438], [3.593, 0.827, 5.352], [9.463, 3.569, 9.645], [1.855, 2.621, 16.469], [0.233, 6.251, 10.909], [1.544, 5.079, 7.305], [6.196, 0.616, 5.437], [8.838, 0.712, 12.409], [2.142, 3.439, 11.624], [10.028, 7.472, 10.082], [0.556, 6.672, 5.579], [9.013, 0.399, 9.758], [10.393, 4.918, 14.866], [10.387, 0.167, 5.704], [2.803, 8.039, 6.084], [2.924, 4.26, 7.075], [8.313, 1.213, 10.981], [10.269, 0.291, 7.315], [4.926, 2.661, 19.624], [8.386, 0.916, 20.068], [5.996, 4.428, 21.052], [2.823, 0.906, 18.202], [1.721, 6.175, 22.029], [4.908, 6.18, 19.615], [4.69, 2.371, 12.257], [1.327, 6.245, 18.209], [3.662, 4.417, 16.358], [6.263, 2.978, 15.573], [6.698, 1.078, 11.04], [8.361, 7.867, 20.058], [9.406, 0.926, 21.806], [0.397, 4.433, 18.806], [9.908, 2.828, 17.106], [5.994, 0.928, 21.059], [8.192, 2.676, 22.153], [3.051, 7.926, 21.99], [6.884, 6.18, 20.434], [4.966, 10.21, 12.236], [10.466, 7.67, 15.158], [1.721, 9.672, 22.032], [3.961, 7.915, 20.109], [6.884, 2.677, 20.434], [1.296, 2.624, 18.414], [8.19, 6.17, 22.149], [7.72, 9.707, 18.374], [2.367, 4.226, 14.591], [10.327, 1.948, 14.248], [0.195, 0.803, 18.502], [9.408, 4.426, 21.794], [5.458, 7.785, 14.922], [3.555, 3.785, 13.006], [3.047, 0.924, 21.98], [10.47, 2.668, 21.09], [2.552, 7.803, 14.479], [6.884, 9.678, 20.437], [8.402, 4.457, 20.073], [2.398, 6.236, 20.103], [8.19, 9.672, 22.159], [10.469, 6.174, 21.093], [10.468, 9.672, 21.102], [5.994, 7.928, 21.06], [0.681, 4.421, 22.866], [3.981, 4.419, 20.113], [4.0, 0.925, 20.132], [8.339, 0.459, 14.311], [8.901, 4.36, 18.077], [1.503, 6.18, 14.156], [0.211, 8.151, 18.421], [9.406, 7.926, 21.802], [8.675, 7.913, 18.034], [3.049, 4.428, 21.978], [4.251, 9.908, 16.159], [1.524, 9.734, 16.281], [2.482, 9.686, 20.18], [6.547, 1.448, 13.772], [2.875, 8.02, 18.178], [3.804, 8.014, 15.947], [4.948, 9.674, 19.574], [0.681, 0.926, 22.876], [8.689, 0.994, 17.837], [7.564, 9.218, 14.141], [2.94, 4.294, 18.285], [9.792, 6.128, 17.359], [1.72, 2.673, 22.027], [0.68, 7.92, 22.874], [7.711, 1.503, 16.043], [1.535, 9.689, 18.374], [2.055, 5.975, 16.409], [7.659, 2.668, 18.476], [2.432, 2.604, 20.165], [9.437, 9.975, 16.16], [6.378, 5.879, 16.878], [3.069, 0.915, 15.994], [7.821, 4.633, 16.141], [4.589, 6.262, 16.716], [0.387, 3.235, 15.423], [7.409, 6.114, 18.473], [5.064, 4.182, 14.459], [7.635, 7.369, 16.394], [8.944, 6.21, 15.299], [0.289, 10.016, 13.914]]}, "structure_after_r2SCAN": {"cell_angstrom": [10.5, 10.5, 28.0], "elements": "O O Si O Si Si Si O O O O Si O O O O O O O Si O Si O Si O Si Si O O Si O Si O O O O O Si O O Si O Si Si O O Si O O O O Si Si O O O Si O Si O O O O O O O O Si O Si Si O O O O O Hf O O Hf Hf Hf O O Hf O O O O O Hf O O Hf Hf Hf Hf O O O O O Hf O Hf O O O Hf O O O O O O O Hf Hf Hf Hf Hf O Hf Hf O O O O O O Hf O O Hf O O O Hf O O Hf O O O O Ga Sn O O Ga O O O Sn O", "tags": "10101110010010010110101010010010010000111011101000000100111001110110001011212111111121122221121212111121122121122222111111212111111121111221111111111111111", "positions_angstrom": [[2.894, 1.459, 9.938], [4.858, 1.587, 7.593], [5.049, 6.941, 9.407], [4.294, 5.002, 6.671], [0.746, 0.657, 13.287], [1.525, 2.096, 10.649], [6.514, 7.604, 13.836], [9.667, 4.363, 6.076], [8.791, 8.791, 8.219], [0.898, 0.962, 11.706], [9.619, 6.216, 7.739], [8.195, 3.984, 6.697], [4.347, 5.954, 10.495], [8.882, 0.385, 5.124], [7.023, 5.058, 6.34], [0.349, 2.623, 9.582], [2.601, 3.229, 5.86], [4.216, 2.003, 15.872], [8.531, 2.742, 10.739], [2.325, 1.642, 5.961], [2.96, 5.729, 12.635], [7.65, 1.052, 5.97], [7.524, 6.324, 13.667], [9.894, 7.629, 8.476], [3.34, 8.133, 11.482], [5.708, 5.776, 6.928], [1.197, 8.036, 6.2], [1.716, 6.229, 10.379], [0.794, 8.129, 7.797], [0.125, 5.529, 6.645], [5.587, 8.325, 10.076], [8.999, 10.402, 8.225], [2.305, 1.253, 7.564], [5.401, 3.777, 17.009], [0.942, 1.291, 5.218], [7.701, 0.554, 7.522], [5.988, 5.991, 8.516], [3.509, 1.893, 8.47], [5.773, 7.666, 12.421], [0.189, 6.252, 12.465], [3.029, 6.559, 11.229], [0.524, 9.231, 5.347], [4.899, 8.658, 11.532], [5.623, 1.097, 12.164], [2.2, 0.789, 13.994], [8.339, 3.732, 8.293], [-0.009, 8.962, 15.21], [3.242, 3.494, 8.48], [4.696, 9.592, 7.036], [5.389, 7.23, 6.267], [7.774, 2.646, 5.918], [4.857, 0.524, 6.335], [4.173, 8.086, 6.944], [9.854, 4.91, 10.265], [3.883, 7.493, 8.438], [3.593, 0.827, 5.352], [9.416, 3.506, 9.624], [1.658, 2.334, 16.294], [0.151, 6.182, 10.853], [1.544, 5.079, 7.305], [6.196, 0.616, 5.437], [8.678, 0.541, 12.324], [2.003, 3.295, 11.617], [9.984, 7.448, 10.081], [0.556, 6.672, 5.579], [9.031, 0.39, 9.745], [10.198, 4.592, 14.663], [10.387, 0.167, 5.704], [2.803, 8.039, 6.084], [2.924, 4.26, 7.075], [8.236, 1.16, 10.918], [10.269, 0.291, 7.315], [4.647, 2.261, 19.459], [8.088, 0.506, 19.908], [5.705, 4.032, 20.884], [2.557, 0.555, 18.033], [1.43, 5.778, 21.861], [4.621, 5.788, 19.464], [4.623, 2.326, 12.065], [1.046, 5.869, 18.057], [3.437, 4.055, 16.217], [6.064, 2.662, 15.425], [6.619, 1.042, 10.888], [8.074, 7.477, 19.896], [9.115, 0.53, 21.639], [0.121, 4.059, 18.686], [9.687, 2.483, 16.94], [5.703, 0.532, 20.891], [7.901, 2.279, 21.985], [2.76, 7.53, 21.822], [6.593, 5.784, 20.266], [4.877, 10.154, 12.115], [10.243, 7.354, 15.062], [1.43, 9.276, 21.864], [3.672, 7.522, 19.95], [6.593, 2.281, 20.266], [1.048, 2.279, 18.238], [7.899, 5.774, 21.981], [7.446, 9.312, 18.2], [2.262, 3.97, 14.392], [10.17, 1.612, 14.143], [-0.068, 0.448, 18.366], [9.117, 4.03, 21.626], [5.3, 7.471, 14.877], [3.524, 3.758, 12.827], [2.756, 0.528, 21.812], [10.178, 2.272, 20.922], [2.346, 7.534, 14.489], [6.593, 9.282, 20.269], [8.111, 4.082, 19.908], [2.112, 5.856, 19.944], [7.898, 9.276, 21.992], [10.178, 5.777, 20.925], [10.177, 9.276, 20.934], [5.702, 7.532, 20.893], [0.39, 4.025, 22.698], [3.702, 4.023, 19.956], [3.712, 0.533, 19.97], [8.167, 0.204, 14.193], [8.637, 3.98, 17.914], [1.337, 5.914, 14.067], [-0.056, 7.787, 18.274], [9.115, 7.53, 21.634], [8.414, 7.525, 17.877], [2.758, 4.032, 21.81], [4.081, 9.613, 16.129], [1.285, 9.432, 16.14], [2.197, 9.304, 20.015], [6.42, 1.31, 13.624], [2.612, 7.657, 18.012], [3.641, 7.724, 15.894], [4.665, 9.278, 19.406], [0.39, 0.53, 22.708], [8.434, 0.595, 17.681], [7.36, 8.98, 14.046], [2.682, 3.902, 18.145], [9.546, 5.745, 17.203], [1.429, 2.277, 21.859], [0.389, 7.524, 22.706], [7.486, 1.171, 15.92], [1.251, 9.33, 18.211], [1.765, 5.546, 16.288], [7.418, 2.281, 18.327], [2.15, 2.209, 20.008], [9.23, 9.679, 16.009], [6.123, 5.521, 16.697], [2.862, 0.579, 15.859], [7.612, 4.27, 15.952], [4.327, 5.912, 16.601], [0.182, 2.933, 15.277], [7.139, 5.748, 18.308], [4.93, 3.974, 14.373], [7.416, 6.979, 16.234], [8.733, 5.861, 15.111], [0.06, 9.689, 13.742]]}, "run_times": ["melt and quench of 2 cells with the learned potential PET-MAD, 64 runs (155 atoms): 1,915 to 4,981 s each on 4 vCPUs (AMD EPYC, Intel Xeon).", "r²SCAN relaxation, 128 runs (155 atoms): 108 to 999 s each on 16 vCPUs (AMD EPYC, Intel Xeon).", "HSE06 single point, 4 runs (155 atoms): 549 to 798 s each on 16 vCPUs (AMD EPYC, Intel Xeon)."]}